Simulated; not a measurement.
{"formula": "Ba2ZnTeO6", "space_group": "Fm-3m", "property": "Bader charges", "method": {"name": "r²SCAN, with Bader's analysis of the density", "program": "our DFT code", "known_error": "In our tests on over 100 crystals, our DFT code's and VASP's mean charges of an element differed by 0.01 e in the median, and by about 0.3 e at most, in perchlorates, where our DFT code's match a calculation with all the electrons."}, "notes": ["A Bader charge is not an oxidation state: in a salt it's usually smaller, and in an alloy it also counts how the atoms share the space.", "Our own script averages the atoms' charges, and gives any maximum of the density on a bond between two like atoms of a non-metal or metalloid to those atoms.", "The values leave out spin–orbit coupling.", "The remaining notes are on the crystal's structure and ground state.", "The gap of an oxide of Zn, Cd, In or tetravalent Sn in r²SCAN is often half the real one."], "structure": {"cell": {"a": 8.148}, "sites": [["Ba", "8c", 0.25, 0.25, 0.25], ["Zn", "4a", 0, 0, 0], ["Te", "4b", 0.5, 0.5, 0.5], ["O", "24e", 0.2617, 0, 0]], "relaxed_in": "r²SCAN", "starting_structure": "a calculated one from the Materials Project"}, "values": {"mean_charges_e": {"Ba": 1.6, "Zn": 1.44, "Te": 3.36, "O": -1.33}, "mean_basin_volumes_Å3": {"Ba": 21.1, "Zn": 8.8, "Te": 8.4, "O": 12.6}}, "ground_state": {"method": "r²SCAN", "program": "our DFT code", "energy_above_hull_meV_per_atom": 0, "magnetic_order": "none"}, "run_times": {"this_property": ["Our DFT code, r²SCAN single point with Bader charges (10 atoms, 7×7×7 k-mesh): 6 s on 4 vCPUs (AMD EPYC)."]}}